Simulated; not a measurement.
{"formula": "La2AgZn", "space_group": "Pmm2", "property": "electric field gradients and quadrupole couplings", "method": {"name": "r²SCAN", "program": "dft", "known_error": "In our tests on 74 crystals, 83 quadrupole couplings of various elements lay typically 10% from the measured ones, and within 25% four times in five, though small ones can be far off."}, "notes": ["The gradients are for atoms at rest. Vzz is the tensor's principal value of largest size. A coupling is the size of eQVzz/h, for the isotope's tabulated quadrupole moment Q (Stone, IAEA, INDC(NDS)-0833, 2021). A site's number counts its element's sites in the structure's order."], "caution": "Some of these results are doubtful; see the notes after them.", "values": {"sites": {"La1": {"Vzz_1e21_V_per_m2": 3.39, "asymmetry": 0.78, "Vzz_axis": "along b", "isotope": "139La", "quadrupole_coupling_size_MHz": 16.9, "highest_NQR_line_MHz": 3.38}, "La2": {"Vzz_1e21_V_per_m2": -2.23, "asymmetry": 0.57, "Vzz_axis": "along a", "isotope": "139La", "quadrupole_coupling_size_MHz": 11.1, "highest_NQR_line_MHz": 2.29}, "Ag": {"Vzz_1e21_V_per_m2": 3.73, "asymmetry": 0.24}, "Zn": {"Vzz_1e21_V_per_m2": 1.67, "asymmetry": 0.72, "isotope": "67Zn", "quadrupole_coupling_size_MHz": 4.92, "highest_NQR_line_MHz": 1.36}}}, "structure": {"cell": {"a": 3.762, "b": 5.089, "c": 5.52}, "sites": [["La", "1a", 0, 0, 0], ["La", "1b", 0, 0.5, 0.4185], ["Ag", "1c", 0.5, 0, 0.5371], ["Zn", "1d", 0.5, 0.5, 0.8932]], "relaxed_in": "r²SCAN", "starting_structure": "a calculated one from the Alexandria database"}, "ground_state": {"method": "r²SCAN", "program": "dft", "energy_above_hull_meV_per_atom": 7, "magnetic_order": "none"}, "notes_on_the_results": {"notes": ["At Ag and Zn, a coarser mesh of k-points may change the gradient by up to a quarter, or by 0.04 × 10²¹ V/m² where it is small."]}, "run_times": {"this_property": ["r²SCAN single point with electric field gradients, 2 runs (4 atoms): 40 s (9,408 k-points) and 40 s (3,696 k-points) on 16 vCPUs."]}}